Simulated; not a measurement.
{"about": "The threshold displacement energy is the least kinetic energy that one atom of a crystal has to be given for a defect to be left behind. It decides which ions and electrons damage the crystal in plasma etching, ion implantation and electron microscopy, and it depends strongly on the direction of the kick.", "case": "Ga, bonded to 4 Sb, in GaSb (zinc blende structure), kicked in one direction (random direction 5, along [0.27 −0.77 1], 48° from pointing at a bonded neighbour)", "series": ["Displacing Ga, bonded to 4 Sb, in GaSb (zinc blende structure), as the kick's direction (indexed in cubic axes) changes", "Displacing an atom A, bonded to 4 X, in crystals AX of the zinc blende structure, with the kick's direction fixed (random direction 5, along [0.27 −0.77 1], 48° from pointing at a bonded neighbour), as the crystal changes"], "method": "Born–Oppenheimer molecular dynamics in r²SCAN, in VASP (plane waves to 300 eV, the PAW files Ga, Sb, one mean-value k-point, no spin, and Gaussian smearing of 0.1 eV), in a cell of 144 atoms at the lattice constants of r²SCAN. One atom of the relaxed crystal is given the kick, and our own velocity Verlet integrator moves the atoms on VASP's forces. Friction on the half of the atoms that lie farthest from the kick stands in for the rest of the crystal. A trajectory ends once every atom is back on a site of its own element, though not necessarily its first one, or once the damage has stopped changing. What is left is then relaxed, and counts as damage if an atom is still out of place and the cell lies over 0.5 eV above the perfect one. The kick is raised in strides of 20%, or more while no atom gets far, and the first stride that leaves damage is halved. Where an atom first went over 1.8 bonds and came back, at under two thirds of the threshold, the kicks 9.5% on either side are tried too.", "limits": "The nuclei are classical and start at rest, with no thermal or zero-point motion, which would blur the threshold. The electrons stay in their lowest state without spin, so excited states and doping play no part. The cell as a whole is neutral, though a vacancy and an interstitial in it can take opposite charges. Damage counts as lasting if it's still there at the end, however small the barrier to its healing, so much of it may not survive at room temperature. A stronger kick doesn't always leave more damage, and a narrow window of damage can be missed between the kicks that were tried, or below them.", "tests_of_the_method": "The cell's size, the friction and the rules for ending a trajectory were tested without DFT, on 180 thresholds in eight classical models of Si, diamond, SiC, GaN, CdTe, quartz and MgO, against longer runs in cells of about 4,000 atoms with no friction, and with the damage relaxed in both. Of the thresholds for any damage, 60% were the same and 86% within 20%, but 8% differed by over a factor of 1.5, and those for a vacancy and an interstitial did about as well. In the same models a search in steps of 9.5% found a lower window of damage in a tenth of the cases, a median 30% lower. The PAW files' errors at short range are from two free atoms' energy in r²SCAN, in VASP at 400 eV, less that with all electrons, in PySCF. Of 24 relaxed vacancy–interstitial pairs that were drawn at random (in Al2O3, AlN, GaAs, Ge, MgO, Si3N4, SiC, SiGe, SiO2), and run for 0.5 ps at about 250 K, 24 lasted. ", "lab_check": "In tetrahedral semiconductors this method passed its check against measurements. It sets r²SCAN's least threshold for a vacancy and an interstitial, over 10 to 16 directions, against one study's least threshold for each atom, as measured by irradiation with electrons: Si in Si, 10.4 against 12.9 eV (−19%, Loferski and Rappaport, Phys. Rev. 111, 432 (1958)); Ge in Ge, 9.52 against 14.5 eV (−34%, Loferski and Rappaport, Phys. Rev. 111, 432 (1958)); C in diamond, 31.1 against 35 eV (−11%, Phys. Rev. B 14, 3690 (1976)); C in SiC (3C), 18 against 21 eV (−14%, Limoge, C. R. Physique 9, 370 (2008)); As in GaAs, 10.4 against 10 eV (+4%, Barry et al., IEEE Trans. Nucl. Sci. 37, 1726 (1990)); P in InP, 10.4 against 8 eV (+30%, Massarani and Bourgoin, Phys. Rev. B 34, 2470 (1986)); Ga in GaN, 23.7 against 19 eV (+25%, IEEE Trans. Nucl. Sci. (2002)). The median error is 19%, against a pass mark of 25%. Of the 13 pairs whose measured values differ by a factor of 1.5 or more, 11 are in the right order, against a mark of 80%, and the error in their log ratios is 32% of those ratios' size, against a mark of 50%. Our rule for an empty site was changed after InP's first results had been seen. That is 7 of the 14 atoms that were planned, and the rest were left out for their cost and their little use in chips. Indium in InP wasn't among them, as its two measurements disagree (3 to 4 eV, and 6.7), but our 10.4 eV is at least 55% over both, and with 6.7 the pairs' order would just miss its mark. Our damage may be among any element and has to last only a picosecond or less, whereas a measurement is put down to one element, and sees only defects that last far longer.", "crystal_in_r²SCAN": {"name": "GaSb (zinc blende structure)", "axes_in_which_directions_are_indexed_Å": {"a": [6.133, 0.0, 0.0], "b": [0.0, 6.133, 0.0], "c": [0.0, 0.0, 6.133]}, "volume_per_atom_Å³": 28.84, "masses_Da": {"Ga": 69.72, "Sb": 121.76}, "shortest_distance_between_the_supercell's_images_Å": 17.9, "the_struck_atom's_bonds_Å": {"Sb": [2.66, 2.66, 2.66, 2.66]}, "the_struck_atom's_Bader_charge": 0.31, "mean_Bader_charges": {"Ga": 0.31, "Sb": -0.31}}, "direction": {"name": "random direction 5, along [0.27 −0.77 1], 48° from pointing at a bonded neighbour", "unit_vector": [0.209, -0.595, 0.777], "atoms_near_its_line": [{"element": "Sb", "ahead_Å": 0.6, "aside_Å": 2.59}, {"element": "Sb", "ahead_Å": 1.78, "aside_Å": 1.97}, {"element": "Ga", "ahead_Å": 4.2, "aside_Å": 1.06}, {"element": "Sb", "ahead_Å": 4.8, "aside_Å": 1.67}]}, "threshold_displacement_energy_in_r²SCAN": {"for_any_lasting_damage": {"eV": 7.24, "between_eV": [6.91, 7.57]}, "for_a_vacancy_and_an_interstitial": {"eV": 7.24, "between_eV": [6.91, 7.57]}, "about": "Each is the middle of the two kicks that it lies between. The second needs an empty site: one that is left over when as many sites as possible are each given an atom of their own, within 0.8 of their shortest bond, or 0.65 for an atom of another element that has a nearer site. The second is usually sought up to three times the first, or 153 eV. The first also counts switched bonds and swapped atoms, if they cost over 0.5 eV. Either counts damage among any of the crystal's elements, and not only the struck one."}, "kicks_tried_in_r²SCAN": [{"kick_eV": 6.91, "outcome": "no damage: the crystal healed", "farthest_move_of_the_struck_atom_Å": 3.77, "most_kinetic_energy_of_another_atom_eV": 1.2, "fs": 773, "steps": 132, "drift_in_energy_as_percent_of_the_kick": 0.3}, {"kick_eV": 7.57, "outcome": "damage (empty sites: 1 Ga; atoms between sites or sharing one: 1 Ga)", "farthest_move_of_the_struck_atom_Å": 5.47, "most_kinetic_energy_of_another_atom_eV": 0.7, "stored_energy_eV": 4.08, "fs": 848, "steps": 131, "drift_in_energy_as_percent_of_the_kick": -0.1}, {"kick_eV": 8.29, "outcome": "damage (empty sites: 1 Ga; atoms between sites or sharing one: 1 Ga)", "farthest_move_of_the_struck_atom_Å": 5.52, "most_kinetic_energy_of_another_atom_eV": 0.8, "stored_energy_eV": 4.08, "fs": 818, "steps": 129, "drift_in_energy_as_percent_of_the_kick": 0.0}], "course_of_the_weakest_damaging_kick_in_r²SCAN": {"kick_eV": 7.57, "columns": ["fs", "the struck atom's distance from its site, Å", "its kinetic energy, eV", "the cell's potential energy, eV"], "rows": [[5.19, 0.24, 7.37, 0.2], [7.68, 0.35, 7.16, 0.41], [12.78, 0.57, 6.56, 0.99], [18.13, 0.79, 5.83, 1.67], [26.81, 1.12, 4.88, 2.37], [39.38, 1.55, 4.32, 2.48], [59.82, 2.18, 3.35, 3.35], [88.35, 2.92, 2.04, 4.67], [135.44, 3.7, 0.58, 5.74], [195.44, 4.2, 0.21, 6.31], [292.94, 4.94, 0.29, 6.0], [435.44, 5.36, 0.02, 5.24], [652.94, 5.41, 0.02, 5.43]], "highest_potential_energy": {"eV": 6.58, "as_percent_of_the_kick": 87, "fs": 232.9, "the_struck_atom's_distance_from_its_site_Å": 4.47}, "most_kinetic_energy_of_another_atom": {"element": "Sb", "eV": 0.71, "fs": 45.9}, "closest_approaches_Å": {"Ga–Ga": 2.54, "Ga–Sb": 2.2, "Sb–Sb": 3.19}, "error_of_the_PAW_files_for_two_free_atoms_that_close_as_percent_of_the_kick": "No two atoms came within the range that was tested."}, "what_it_leaves_in_r²SCAN": {"kick_eV": 7.57, "the_struck_atom_ends": "between sites, 5.2 Å from its start", "empty_sites": [{"element": "Ga", "from_the_struck_atom's_site_Å": 0.0}], "atoms_out_of_place": 1, "those_atoms": [{"atom": "the struck Ga (number 0)", "moved_Å": 5.21, "nearest_site": "Sb", "from_that_site_Å": 2.62, "from_the_nearest_empty_site_or_its_periodic_image_Å": 5.21, "neighbours_Å": [["Sb", 2.75], ["Sb", 2.75], ["Sb", 2.76], ["Sb", 2.79]]}], "atoms_that_took_a_like_atom's_site": 0, "stored_energy_eV": 4.08, "stored_as_percent_of_the_kick": 54}, "energies_by_method": {"about": "Single points in VASP, without spin, on the r²SCAN structures from the kick of 7.57 eV, each less the perfect cell's energy in the same method. They show how far the methods agree on the energies behind the threshold, and aren't thresholds themselves.", "potential_energy_of_its_highest_frame": {"r²SCAN": {"eV": 6.58}, "PBEsol": {"eV": 5.45, "percent_over_r²SCAN": -17.1}, "RPBE": {"eV": 5.48, "percent_over_r²SCAN": -16.7}, "HSE06": {"eV": 7.04, "percent_over_r²SCAN": 6.9}, "with_other_settings": {"r²SCAN on four k-points": {"eV": 6.58, "percent_over_r²SCAN": 0.0}, "r²SCAN at 500 eV, with the PAW files Ga_d_GW, Sb_d_GW": {"eV": 6.57, "percent_over_r²SCAN": -0.2}}, "the_methods_agree_on_its_sign": true}, "energy_stored_in_the_relaxed_damage": {"r²SCAN": {"eV": 4.08}, "PBEsol": {"eV": 3.18, "percent_over_r²SCAN": -22.1}, "RPBE": {"eV": 3.14, "percent_over_r²SCAN": -22.9}, "HSE06": {"eV": 4.66, "percent_over_r²SCAN": 14.3}, "with_other_settings": {"r²SCAN on four k-points": {"eV": 4.01, "percent_over_r²SCAN": -1.7}, "r²SCAN at 500 eV, with the PAW files Ga_d_GW, Sb_d_GW": {"eV": 4.06, "percent_over_r²SCAN": -0.5}}, "the_methods_agree_on_its_sign": true}, "spin": "In r²SCAN, a start from parallel moments on the atoms around the damage finds no lower state with spin."}, "projectiles_from_r²SCAN's_threshold_for_any_damage": {"about": "The least energy with which each could hand a free atom of this element 7.24 eV, in one head-on collision. These aren't a real ion's thresholds: it loses energy on its way in and pushes on several atoms at once, but in a compound can hand on more by way of another element's atom.", "ions_eV": {"H": 129.0, "He": 35.3, "B": 15.6, "F": 10.8, "Ar": 7.82, "As": 7.25, "Xe": 7.99}, "electron_keV": 193.0}, "repeats": [{"method": "PBEsol in place of r²SCAN, at its own lattice constants", "about": "Its search began at the main one's two deciding kicks, and has the same steps of 9.5%, so a smaller change may not show. Even two runs of one kick with the same settings can end differently, as tiny differences grow, so a change needn't come from what was altered.", "threshold_for_any_lasting_damage_eV": 6.61, "percent_over_the_main_one": -9, "kicks_that_left_no_damage_eV": [5.76, 6.31], "kicks_that_left_damage_eV": [6.91, 7.57]}], "structures": {"about": "Lengths are in Å, positions are Cartesian, and atoms are counted from 0.", "primitive_cell": {"symbols": ["Ga", "Sb"], "cell": [[0.0, 3.0667, 3.0667], [3.0667, 0.0, 3.0667], [3.0667, 3.0667, 0.0]], "positions": [[3.0667, 0.0, 3.0667], [1.5333, 1.5333, 1.5333]]}, "struck_atom_of_the_primitive_cell": 0, "supercell_in_primitive_vectors": [[-5, 2, 2], [-2, 5, -1], [2, 1, -5]], "struck_atom_of_the_supercell": {"number": 0, "starts_at": [18.4, -12.267, 0.0]}, "supercell_after_the_kick_of_7.57_eV": {"symbols": ["Ga", "Sb", "Ga", "Sb", "Ga", "Sb", "Ga", "Sb", "Ga", "Sb", "Ga", "Sb", "Ga", "Sb", "Ga", "Sb", "Ga", "Sb", "Ga", "Sb", "Ga", "Sb", "Ga", "Sb", "Ga", "Sb", "Ga", "Sb", "Ga", "Sb", "Ga", "Sb", "Ga", "Sb", "Ga", "Sb", "Ga", "Sb", "Ga", "Sb", "Ga", "Sb", "Ga", "Sb", "Ga", "Sb", "Ga", "Sb", "Ga", "Sb", "Ga", "Sb", "Ga", "Sb", "Ga", "Sb", "Ga", "Sb", "Ga", "Sb", "Ga", "Sb", "Ga", "Sb", "Ga", "Sb", "Ga", "Sb", "Ga", "Sb", "Ga", "Sb", "Ga", "Sb", "Ga", "Sb", "Ga", "Sb", "Ga", "Sb", "Ga", "Sb", "Ga", "Sb", "Ga", "Sb", "Ga", "Sb", "Ga", "Sb", "Ga", "Sb", "Ga", "Sb", "Ga", "Sb", "Ga", "Sb", "Ga", "Sb", "Ga", "Sb", "Ga", "Sb", "Ga", "Sb", "Ga", "Sb", "Ga", "Sb", "Ga", "Sb", "Ga", "Sb", "Ga", "Sb", "Ga", "Sb", "Ga", "Sb", "Ga", "Sb", "Ga", "Sb", "Ga", "Sb", "Ga", "Sb", "Ga", "Sb", "Ga", "Sb", "Ga", "Sb", "Ga", "Sb", "Ga", "Sb", "Ga", "Sb", "Ga", "Sb", "Ga", "Sb"], "cell": [[12.2667, -9.2, -9.2], [12.2667, -9.2, 9.2], [-12.2667, -9.2, 9.2]], "positions": [[21.4, -15.28, 3.01], [17.04, -10.89, -1.37], [18.24, -15.27, 3.0], [17.07, -13.6, 1.32], [18.39, -18.4, 6.13], [16.85, -16.87, 4.61], [21.44, -15.3, 6.19], [19.84, -13.72, 4.66], [18.39, -21.47, 9.2], [16.86, -19.93, 7.67], [12.34, -9.26, -3.01], [10.77, -7.68, -4.58], [12.3, -12.28, 0.0], [10.73, -10.74, -1.51], [15.41, -9.28, -0.04], [13.84, -7.68, -1.51], [12.28, -15.33, 3.06], [10.74, -13.8, 1.53], [15.41, -12.34, 2.99], [13.84, -10.75, 1.54], [12.25, -18.4, 6.12], [10.73, -16.85, 4.59], [15.31, -15.34, 6.14], [13.82, -13.79, 4.58], [18.29, -12.16, 6.21], [16.84, -10.71, 4.55], [12.32, -21.37, 9.09], [10.67, -19.91, 7.63], [15.33, -18.38, 9.2], [13.78, -16.87, 7.68], [18.39, -15.32, 9.21], [16.83, -13.8, 7.69], [12.33, -24.5, 12.23], [10.78, -22.93, 10.65], [9.19, -9.21, 0.01], [7.65, -7.67, -1.52], [6.12, -15.34, 3.08], [4.6, -13.8, 1.53], [9.2, -12.27, 3.06], [7.66, -10.74, 1.54], [12.29, -9.22, 3.06], [10.74, -7.69, 1.54], [6.07, -18.46, 6.19], [4.6, -16.88, 4.62], [9.19, -15.34, 6.13], [7.66, -13.8, 4.59], [12.29, -12.27, 6.12], [10.74, -10.74, 4.59], [15.33, -9.19, 6.11], [13.8, -7.65, 4.58], [9.1, -18.47, 9.26], [7.67, -16.9, 7.65], [12.24, -15.34, 9.2], [10.74, -13.8, 7.65], [15.3, -12.25, 9.21], [13.79, -10.71, 7.66], [9.11, -21.34, 12.19], [7.42, -20.11, 10.51], [12.24, -18.38, 12.26], [10.69, -16.89, 10.71], [3.07, -12.26, 3.06], [1.53, -10.72, 1.54], [6.14, -9.19, 3.07], [4.6, -7.65, 1.54], [9.21, -6.14, 3.06], [7.67, -4.6, 1.54], [3.08, -15.33, 6.14], [1.55, -13.78, 4.61], [6.12, -12.27, 6.12], [4.59, -10.73, 4.59], [9.2, -9.19, 6.11], [7.66, -7.65, 4.6], [6.14, -15.37, 9.2], [4.61, -13.8, 7.68], [9.2, -12.28, 9.19], [7.68, -10.74, 7.64], [12.25, -9.18, 9.19], [10.72, -7.65, 7.64], [6.22, -18.46, 12.21], [4.61, -16.9, 10.74], [9.2, -15.34, 12.27], [7.67, -13.81, 10.73], [12.28, -12.28, 12.28], [10.75, -10.75, 10.73], [9.21, -18.38, 15.34], [7.67, -16.88, 13.79], [3.07, -6.12, 3.08], [1.52, -4.61, 1.54], [6.13, -3.06, 3.08], [4.6, -1.54, 1.54], [-0.02, -12.25, 6.13], [-1.55, -10.72, 4.58], [3.05, -9.18, 6.11], [1.51, -7.65, 4.59], [6.21, -6.06, 6.18], [4.61, -4.6, 4.61], [0.01, -15.36, 9.21], [-1.52, -13.79, 7.7], [3.04, -12.28, 9.19], [1.52, -10.72, 7.66], [6.02, -9.26, 9.08], [4.57, -7.62, 7.62], [9.11, -6.07, 9.05], [7.43, -4.39, 7.84], [3.09, -15.34, 12.25], [1.53, -13.81, 10.74], [6.13, -12.27, 12.25], [4.57, -10.75, 10.73], [9.17, -9.25, 12.24], [7.57, -7.73, 10.65], [6.15, -15.33, 15.32], [4.61, -13.8, 13.79], [9.2, -12.27, 15.34], [7.65, -10.75, 13.81], [6.13, -18.38, 18.42], [4.61, -16.86, 16.85], [3.08, 0.0, 3.08], [1.56, 1.53, 1.51], [0.01, -6.12, 6.15], [-1.54, -4.6, 4.6], [3.15, -3.03, 6.2], [1.57, -1.55, 4.61], [-3.07, -12.26, 9.22], [-4.6, -10.71, 7.69], [0.01, -9.18, 9.21], [-1.53, -7.65, 7.68], [3.15, -6.06, 9.27], [1.57, -4.6, 7.67], [-0.02, -12.27, 12.27], [-1.54, -10.72, 10.74], [3.04, -9.19, 12.26], [1.55, -7.64, 10.72], [-0.01, -15.32, 15.3], [-1.57, -13.79, 13.81], [3.08, -12.26, 15.31], [1.52, -10.74, 13.79], [3.08, -15.33, 18.38], [1.55, -13.8, 16.83], [-3.07, -6.13, 9.21], [-4.6, -4.6, 7.67], [-3.08, -9.2, 12.28], [-4.6, -7.66, 10.75], [-3.16, -12.33, 15.39], [-4.61, -10.73, 13.82]]}}, "run_times": ["r²SCAN relaxation of the crystal's own cell in VASP (2 atoms): 38 s on 16 vCPUs (AMD EPYC).", "r²SCAN relaxation in VASP (144 atoms): 487 s on 32 vCPUs (AMD EPYC).", "a leg of a r²SCAN trajectory in VASP, 6 runs (144 atoms): 424 to 3,674 s each on 32 vCPUs (AMD EPYC, Intel Xeon).", "r²SCAN relaxation after a trajectory, in VASP, 2 runs (144 atoms): 547 to 593 s each on 32 vCPUs (AMD EPYC).", "single points in VASP (r²SCAN, PBEsol, RPBE), 3 runs (144 atoms): 169 to 217 s each on 32 vCPUs (AMD EPYC, Intel Xeon).", "single point in VASP (r²SCAN), 7 runs (144 atoms): 222 to 3,925 s each on 32 vCPUs (AMD EPYC, Intel Xeon).", "single points in VASP (r²SCAN, HSE06), 3 runs (144 atoms): 1,700 to 1,946 s each on 32 vCPUs (AMD EPYC, Intel Xeon).", "r²SCAN single point in VASP, with Bader's charges by critic2 (144 atoms): 167 s on 32 vCPUs (Intel Xeon).", "PBEsol relaxation of the crystal's own cell in VASP (2 atoms): 10 s on 16 vCPUs (AMD EPYC).", "PBEsol relaxation in VASP (144 atoms): 175 s on 32 vCPUs (AMD EPYC).", "a leg of a PBEsol trajectory in VASP, 4 runs (144 atoms): 1,506 to 2,786 s each on 32 vCPUs (AMD EPYC, Intel Xeon).", "PBEsol relaxation after a trajectory, in VASP, 3 runs (144 atoms): 191 to 214 s each on 32 vCPUs (AMD EPYC, Intel Xeon)."]}